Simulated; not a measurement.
{"formula": "Cu7Se2S2", "space_group": "Cmmm", "property": "electric field gradients and quadrupole couplings", "method": {"name": "r²SCAN", "program": "dft", "known_error": "In our tests on 74 crystals, 83 quadrupole couplings of various elements lay typically 10% from the measured ones, and within 25% four times in five, though small ones can be far off."}, "notes": ["The gradients are for atoms at rest. Vzz is the tensor's principal value of largest size. A coupling is the size of eQVzz/h, for the isotope's tabulated quadrupole moment Q (Stone, IAEA, INDC(NDS)-0833, 2021). A site's number counts its element's sites in the structure's order."], "caution": "Some of these results are doubtful; see the notes after them.", "values": {"sites": {"Cu1": {"Vzz_1e21_V_per_m2": -6.86, "asymmetry": 0.21, "Vzz_axis": "along a (towards a neighbouring S)", "isotope": "63Cu", "quadrupole_coupling_size_MHz": 36.5, "highest_NQR_line_MHz": 18.4}, "Cu2": {"Vzz_1e21_V_per_m2": -0.58, "asymmetry": 0.31, "Vzz_axis": "along c (towards a neighbouring Cu)", "isotope": "63Cu", "quadrupole_coupling_size_MHz": 3.07, "highest_NQR_line_MHz": 1.56}, "Cu3": {"Vzz_1e21_V_per_m2": 0.93, "asymmetry": 0.03, "Vzz_axis": "at 43° to its shortest bond (to S)", "isotope": "63Cu", "quadrupole_coupling_size_MHz": 4.94, "highest_NQR_line_MHz": 2.47}, "Se": {"Vzz_1e21_V_per_m2": 4.84, "asymmetry": 0.49}, "S": {"Vzz_1e21_V_per_m2": 2.79, "asymmetry": 0.96, "isotope": "33S", "quadrupole_coupling_size_MHz": 4.69, "highest_NQR_line_MHz": 2.68}}}, "structure": {"cell": {"a": 7.74, "b": 7.725, "c": 5.855}, "sites": [["Cu", "2a", 0, 0, 0], ["Cu", "4l", 0, 0.5, 0.2872], ["Cu", "8m", 0.25, 0.25, 0.229], ["Se", "4j", 0, 0.2261, 0.5], ["S", "4g", 0.2793, 0, 0]], "relaxed_in": "r²SCAN", "starting_structure": "a calculated one from the Alexandria database"}, "ground_state": {"method": "r²SCAN", "program": "dft", "energy_above_hull_meV_per_atom": 72, "magnetic_order": "none"}, "notes_on_the_results": {"notes": ["At Cu2, a coarser mesh of k-points changes the gradient by 11%.", "At Cu3, a coarser mesh of k-points changes the gradient by 8%.", "By Löwdin's projections, Cu1's d orbitals hold 9.78 electrons, and dxy + dx²−y² − (dxz + dyz)/2 − dz² is +0.16, with z along the axis of Vzz; Cu2's d orbitals hold 9.80 electrons, and dxy + dx²−y² − (dxz + dyz)/2 − dz² is +0.01, with z along the axis of Vzz; Cu3's d orbitals hold 9.81 electrons, and dxy + dx²−y² − (dxz + dyz)/2 − dz² is +0.01, with z along the axis of Vzz. These counts move charge from anions to cations, so they compare only between sites with like neighbours, and to about 0.03 electron. A positive imbalance makes Vzz more positive, but uneven p orbitals, which aren't counted, often outweigh it.", "At Se and S, a coarser mesh of k-points may change the gradient by up to a quarter, or by 0.04 × 10²¹ V/m² where it is small.", "Where the asymmetry is near 1, Vzz's sign and axis say little."]}, "run_times": {"this_property": ["r²SCAN single point with electric field gradients (11 atoms, 1,152 k-points): 13 s on 16 vCPUs (AMD EPYC).", "r²SCAN single point with electric field gradients (11 atoms, 500 k-points): 53 s on 4 vCPUs (Intel Xeon).", "r²SCAN single point (11 atoms, 500 k-points): 77 s on 4 vCPUs (Intel Xeon).", "Together these used 12 vCPU-minutes."]}}